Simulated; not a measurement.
{"formula": "CoPt7", "space_group": "Fm-3m", "property": "surface energy and work function", "of": {"face": "(1 1 0)", "terminations": ["CoPt3, with 4 Pt at 1.38 Å beneath it as cut", "4 Pt, with CoPt3 at 1.38 Å beneath it as cut"]}, "method": {"name": "r²SCAN on a slab", "program": "dft", "known_error": "In our r²SCAN tests on four faces of Fe and Ni, work functions were 0.25 to 1.0 eV too low, and Fe's mean surface energy matched measurement; other magnets' are untested."}, "notes": ["The slab was started in the crystal's magnetic order, and no other was tried at the face.", "The surface stress is rough: in our test on one face of a metal, it went from 0.8 to 1.9 N/m with the mesh and the thickness.", "The moments are sizes, for each element's outermost atoms, however deep those lie. Each is within a sphere whose radius is about 0.4 of its atom's shortest bond, so a change in that bond at the face changes the value by that alone.", "The cut breaks 41.6 Pt–Pt (2.77 Å) and 13.9 Co–Pt (2.77 Å) bonds per nm², for the two new faces together.", "The slab's two sides differ, so its energy and stress are their means, and any pair of numbers is in the order of the terminations.", "The slab is bare and stoichiometric. A learned potential (PET-OMat) chose its cut and starting positions, from which r²SCAN relaxed it, with its middle held. A reconstruction may have been missed, and no other thickness was tried.", "The values leave out spin–orbit coupling.", "The remaining notes are on the crystal's structure and ground state.", "r²SCAN puts the magnetic metals Cr, Fe and Co too low in energy beside many of their compounds, so one that has been made can seem unstable, most of all where that element is among its competing phases.", "r²SCAN can give a metal moments that are too large, or that the real one lacks, and can choose the wrong order."], "values": {"mean_surface_energy_J_per_m2": 2.11, "work_function_eV": [4.98, 5.09], "mean_tensile_surface_stress_averaged_over_directions_N_per_m": 2.1, "outer_atoms_move_out_from_slab_middle_A": [{"Co": -0.14, "Pt": {"least": -0.22, "greatest": -0.08}}, {"Pt": -0.1}], "moment_within_spheres_of_topmost_atoms_μB": [{"Co": 2.39, "Pt": 0.33}, {"Co": 2.38, "Pt": 0.39}], "their_moment_within_spheres_in_the_crystal_μB": [{"Co": 2.37, "Pt": 0.35}, {"Co": 2.37, "Pt": 0.36}]}, "structure": {"cell": {"a": 7.821}, "sites": [["Co", "4a", 0, 0, 0], ["Pt", "4b", 0.5, 0.5, 0.5], ["Pt", "24d", 0, 0.25, 0.25]], "relaxed_in": "r²SCAN", "starting_structure": "a calculated one from the Alexandria database", "slab": {"atoms": 32, "thickness_A": 11.1, "surface_cell": {"a": 5.53, "b": 7.82, "gamma": 90.0}}}, "ground_state": {"method": "r²SCAN", "program": "dft", "energy_above_hull_meV_per_atom": 3, "magnetic_order": "ferromagnetic"}, "notes_on_the_results": {"notes": ["Another cut of this face gives 2.0 J/m²."]}, "run_times": {"this_property": ["The learned potential PET-OMat, first guess at the structure, which DFT may not use (8 atoms): 10 s on 4 vCPUs (AMD EPYC).", "The learned potential PET-OMat, screening and relaxations of candidate slabs, 3 runs (at most 96 atoms): from 29 s (1 face) to 2.4 min (7 faces) on 16 vCPUs (AMD EPYC), summing to 3.6 min.", "r²SCAN relaxation in a fixed cell, 4 runs (spin-polarised, cell with vacuum): from 52 s (24 atoms, 49 k-points, 4 steps) to 2.2 min (32 atoms, 35 k-points, 5 steps) on 16 vCPUs (AMD EPYC), summing to 5.6 min.", "r²SCAN single point, 4 runs (spin-polarised, cell with vacuum): from 39 s (24 atoms, 100 k-points) to 2.8 min (32 atoms, 70 k-points) on 16 vCPUs (AMD EPYC), summing to 6.6 min.", "r²SCAN single point, 3 runs (8 atoms, spin-polarised): from 2.3 min (1,500 k-points) to 5.8 min (1,680 k-points) on 4 vCPUs (AMD EPYC), summing to 12 min.", "Together these used 5.0 vCPU-hours.", "These runs were for 4 cuts of its faces together."]}}